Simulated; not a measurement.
{"formula": "Bi2O3", "space_group": "Pbcn", "property": "effective masses", "method": {"name": "r²SCAN+rVV10 without spin–orbit coupling or phonons, as the bare bands' conductivity masses, averaged over each edge's carriers at 300 K", "program": "The DFT code and BoltzTraP2 26.3.1", "known_error": "Without spin–orbit coupling, masses in compounds of Tl, Pb, Bi, Po or At can be far off, and in our tests on two lead chalcogenides were about four times the measured ones or more."}, "notes": ["The layers lie in the bc plane.", "A carrier's mass is the harmonic mean over directions.", "The distance to the next band is the least at one k-point, among the states within 0.1 eV of the edge.", "Spin–orbit coupling on its heavy atoms can change the masses markedly.", "Coordinates of k are in the reciprocal axes of the conventional cell.", "The remaining notes are on the crystal's structure and ground state.", "Without spin–orbit coupling, a wide gap in r²SCAN+rVV10 of an oxide of Bi is typically within about 10% of the measured edge of absorption.", "With spin–orbit coupling a gap in r²SCAN+rVV10 is usually too narrow, so it needn't be nearer the real one than the gap without."], "structure": {"cell": {"a": 9.997, "b": 5.649, "c": 6.034}, "sites": [["Bi", "8d", 0.1029, 0.2463, 0.0333], ["O", "4c", 0, 0.5546, 0.25], ["O", "8d", 0.0998, 0.1284, 0.4063]], "relaxed_in": "r²SCAN+rVV10", "starting_structure": "a calculated one from the Alexandria database"}, "values": {"electron_mass_mₑ": 0.9, "electron_masses_by_direction_mₑ": {"along c": 0.59, "along b": 0.91, "along a": 1.9}, "electron_mass_within_layers_mₑ": 0.72, "electron_density_of_states_mass_mₑ": 2.5, "effective_density_of_conduction_states_at_300_K_per_cm3": 9.8e+19, "conduction_bottom_at": "near k = (0.28, 0.5, 0.3)", "distance_to_the_next_conduction_band_eV": 0.0, "hole_mass_mₑ": 2.0, "hole_masses_by_direction_mₑ": {"along c": 1.4, "along a": 2.1, "along b": 3.2}, "hole_mass_within_layers_mₑ": 1.9, "hole_density_of_states_mass_mₑ": 3.6, "effective_density_of_valence_states_at_300_K_per_cm3": 1.7e+20, "valence_top_at": "near k = (0, 0.07, 0)", "distance_to_the_next_valence_band_eV": 0.0}, "ground_state": {"method": "r²SCAN+rVV10", "program": "dft", "energy_above_hull_meV_per_atom": 48, "magnetic_order": "none"}, "notes_on_the_results": {"notes": ["The remaining notes are on the crystal's structure and ground state.", "The crystal lies 48 meV per atom above another structure of this formula, a measured one (COD 1526458) in space group P2_1/c."]}, "run_times": {"this_property": ["r²SCAN+rVV10 single point with band energies, 6 runs (20 atoms, 36 k-points): from 9 s (bands at 36 k-points) to 33 s (bands at 320 k-points) on 16 vCPUs (AMD EPYC), summing to 2.1 min.", "r²SCAN+rVV10 single point with band energies (20 atoms, 36 k-points, bands at 2 k-points): 11 s on 4 vCPUs (AMD EPYC).", "BoltzTraP2, band interpolation and Boltzmann transport (20 atoms, 8 bands, 579 irreducible k-points): 17 s on 4 vCPUs (AMD EPYC).", "Together these used 35 vCPU-minutes."]}}